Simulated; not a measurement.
{"formula": "Nb12MoO33", "space_group": "P1", "property": "dielectric response", "method": {"name": "r²SCAN perturbation theory, at 0 K", "program": "dft", "known_error": "In our tests against measurements, in r²SCAN, electronic permittivities over 5, in transition metals' compounds, were typically 16% too high (12 crystals), and static ones over 40 were from 6 to 130% too high, the largest worst (8, mostly measured at room temperature)."}, "notes": ["The indices and the reflectance, at normal incidence, hold well below the gap and above the vibrations, and the polarisability is by Clausius and Mossotti's relation. A single permittivity is a mean over directions, and the single index and the reflectance follow from the mean electronic permittivity. The principal indices are listed lowest first, and the birefringence is their spread.", "Tensors have x along a and y in the plane of a and b, and a Born tensor is that of the atom at its site's listed position, with a row for each direction of the field. An element's sites are numbered in the structure's order.", "The listed frequencies are harmonic, at Γ and transverse, with each degenerate set given once. Stability away from Γ wasn't calculated.", "The static permittivity is for a cell that keeps its shape, so it leaves out any part from a piezoelectric strain.", "The remaining notes are on the crystal's structure and ground state.", "The gap in r²SCAN is typically 20 to 30% too narrow, by our tests."], "caution": "Some of these results are doubtful; see the notes after them.", "structure": {"cell": {"a": 3.822, "b": 11.373, "c": 15.068, "alpha": 83.55, "beta": 82.77, "gamma": 80.34}, "sites": [["Nb", "1a", 0, 0, 0], ["Nb", "1a", 0.0145, 0.2375, 0.6678], ["Nb", "1a", 0.0901, 0.4723, 0.3324], ["Nb", "1a", 0.1669, 0.9077, 0.7603], ["Nb", "1a", 0.2147, 0.1429, 0.4242], ["Nb", "1a", 0.3398, 0.8138, 0.5188], ["Nb", "1a", 0.6001, 0.7538, 0.0548], ["Nb", "1a", 0.7091, 0.4247, 0.1494], ["Nb", "1a", 0.7624, 0.66, 0.8134], ["Nb", "1a", 0.8244, 0.0953, 0.2413], ["Nb", "1a", 0.9137, 0.3302, 0.9059], ["Nb", "1a", 0.9329, 0.5676, 0.5737], ["Mo", "1a", 0.2133, 0.7838, 0.2868], ["O", "1a", 0.0124, 0.5293, 0.4425], ["O", "1a", 0.0357, 0.6541, 0.2727], ["O", "1a", 0.0713, 0.8041, 0.0556], ["O", "1a", 0.0872, 0.9426, 0.883], ["O", "1a", 0.1118, 0.063, 0.7119], ["O", "1a", 0.1369, 0.1846, 0.5365], ["O", "1a", 0.1607, 0.3093, 0.3679], ["O", "1a", 0.186, 0.4379, 0.1839], ["O", "1a", 0.2427, 0.7079, 0.8065], ["O", "1a", 0.2588, 0.8481, 0.6356], ["O", "1a", 0.2863, 0.9663, 0.4627], ["O", "1a", 0.3126, 0.0914, 0.2777], ["O", "1a", 0.3799, 0.3329, 0.918], ["O", "1a", 0.417, 0.6125, 0.5575], ["O", "1a", 0.4318, 0.7525, 0.3849], ["O", "1a", 0.4981, 0.8151, 0.1888], ["O", "1a", 0.5147, 0.9551, 0.0162], ["O", "1a", 0.5484, 0.2347, 0.6557], ["O", "1a", 0.6109, 0.4762, 0.2959], ["O", "1a", 0.6429, 0.6013, 0.1109], ["O", "1a", 0.6713, 0.7195, 0.938], ["O", "1a", 0.6868, 0.8597, 0.7672], ["O", "1a", 0.7386, 0.1297, 0.3897], ["O", "1a", 0.7663, 0.2583, 0.2058], ["O", "1a", 0.7888, 0.383, 0.0371], ["O", "1a", 0.8172, 0.5047, 0.8618], ["O", "1a", 0.8427, 0.625, 0.6906], ["O", "1a", 0.8617, 0.7635, 0.518], ["O", "1a", 0.8921, 0.9135, 0.3009], ["O", "1a", 0.9134, 0.0383, 0.1312], ["O", "1a", 0.9413, 0.1583, 0.9605], ["O", "1a", 0.9638, 0.2838, 0.7869], ["O", "1a", 0.9897, 0.4093, 0.6131]], "relaxed_in": "r²SCAN", "starting_structure": "a guess, made by putting other elements into another crystal's structure, and relaxing or resizing it with learned potentials"}, "values": {"static_permittivity": 45.2, "electronic_permittivity": 5.12, "ionic_permittivity": 40.1, "refractive_index": 2.26, "principal_refractive_indices": [2.25, 2.252, 2.283], "birefringence": 0.033, "reflectance_below_the_gap": 0.15, "electronic_polarisability_Å3_per_formula_unit": 88.1, "static_permittivity_tensor": [[46.2, 0, 0.9], [0, 43.4, 2.9], [0.9, 2.9, 46.1]], "electronic_permittivity_tensor": [[5.07, 0.01, 0.03], [0.01, 5.08, 0.04], [0.03, 0.04, 5.19]], "born_charges_e": [{"site": "Nb1", "mean": 7.69, "tensor": [[7.29, 0.16, 0.03], [0, 7.33, 0.84], [-0.02, 0.89, 8.46]]}, {"site": "Nb2", "mean": 8.6, "tensor": [[9.23, 0.11, 0.31], [0.12, 8.39, -0.28], [0.45, 0.15, 8.18]]}, {"site": "Nb3", "mean": 7.38, "tensor": [[7.17, 0.35, -0.19], [-0.07, 8.22, 0.07], [0.22, 0.22, 6.75]]}, {"site": "Nb4", "mean": 7.66, "tensor": [[7.32, 0.01, -0.02], [-0.03, 7.12, 0.29], [-0.01, 0.82, 8.55]]}, {"site": "Nb5", "mean": 7.52, "tensor": [[7.18, 0.1, -0.14], [-0.02, 8.35, -0.87], [0, -0.75, 7.04]]}, {"site": "Nb6", "mean": 7.16, "tensor": [[6.89, 0.27, 0.36], [-0.18, 6.49, -0.32], [-0.07, -0.17, 8.1]]}, {"site": "Nb7", "mean": 7.16, "tensor": [[6.89, -0.21, -0.39], [0.18, 6.49, -0.32], [0.05, -0.17, 8.1]]}, {"site": "Nb8", "mean": 7.52, "tensor": [[7.18, -0.06, 0.3], [0, 8.35, -0.87], [-0.05, -0.75, 7.05]]}, {"site": "Nb9", "mean": 7.66, "tensor": [[7.32, -0.07, -0.06], [-0.03, 7.12, 0.29], [0, 0.82, 8.55]]}, {"site": "Nb10", "mean": 7.38, "tensor": [[7.17, -0.4, 0.27], [0.06, 8.22, 0.07], [-0.22, 0.22, 6.75]]}, {"site": "Nb11", "mean": 8.61, "tensor": [[9.25, 0.12, 0.43], [0.11, 8.4, -0.28], [0.45, 0.15, 8.19]]}, {"site": "Nb12", "mean": 7.69, "tensor": [[7.29, -0.18, -0.09], [0.06, 7.33, 0.84], [-0.03, 0.89, 8.46]]}, {"site": "Mo", "mean": 4.89, "tensor": [[4.15, 0, 0.01], [0, 5.27, 1.05], [0, -1.13, 5.25]]}, {"site": "O1", "mean": -2.94, "tensor": [[-1.01, 0.06, 0.19], [-0.04, -2.04, -2.14], [-0.07, -1.97, -5.78]]}, {"site": "O2", "mean": -2.26, "tensor": [[-1.48, -0.95, 0], [-1.32, -4.4, 0.41], [0.18, 0.82, -0.89]]}, {"site": "O3", "mean": -3.11, "tensor": [[-5.38, -0.07, 0.06], [-0.12, -2.46, 0.32], [-0.05, 0.34, -1.48]]}, {"site": "O4", "mean": -3.14, "tensor": [[-1.26, -0.01, 0.02], [0, -1.79, -1.91], [0.02, -2.06, -6.36]]}, {"site": "O5", "mean": -2.88, "tensor": [[-0.94, 0.06, 0], [0.17, -5.86, 1.88], [-0.05, 1.58, -1.85]]}, {"site": "O6", "mean": -2.69, "tensor": [[-0.91, 0, 0.06], [0.03, -1.8, -1.36], [0.09, -1.59, -5.36]]}, {"site": "O7", "mean": -3.01, "tensor": [[-1.2, -0.05, 0.03], [0.08, -6.2, 1.91], [-0.02, 1.63, -1.63]]}, {"site": "O8", "mean": -3.19, "tensor": [[-5.6, -0.04, -0.07], [0.01, -1.52, -0.31], [0.03, -0.26, -2.44]]}, {"site": "O9", "mean": -3.2, "tensor": [[-5.7, 0.01, 0.01], [0.02, -2.46, 0.29], [-0.01, 0.17, -1.43]]}, {"site": "O10", "mean": -2.93, "tensor": [[-1.18, -0.04, -0.07], [0.02, -1.59, -1.49], [0.08, -1.84, -6.02]]}, {"site": "O11", "mean": -2.91, "tensor": [[-1.02, -0.24, 0.06], [0.06, -5.67, 1.95], [-0.04, 2.18, -2.04]]}, {"site": "O12", "mean": -3.18, "tensor": [[-5.61, 0.06, 0.07], [-0.05, -1.49, -0.27], [0.16, -0.27, -2.44]]}, {"site": "O13", "mean": -3.26, "tensor": [[-7.22, -0.06, -0.22], [-0.08, -1.32, 0.06], [-0.31, -0.01, -1.25]]}, {"site": "O14", "mean": -3.17, "tensor": [[-5.66, 0.03, -0.03], [-0.04, -2.35, 0.28], [0.02, 0.36, -1.5]]}, {"site": "O15", "mean": -2.22, "tensor": [[-1.47, 0.01, -0.95], [-0.16, -0.85, -0.73], [-1.32, -0.34, -4.34]]}, {"site": "O16", "mean": -2.22, "tensor": [[-1.46, -0.02, 0.94], [0.16, -0.85, -0.73], [1.32, -0.34, -4.34]]}, {"site": "O17", "mean": -3.17, "tensor": [[-5.67, -0.05, 0.04], [-0.01, -2.35, 0.29], [0, 0.36, -1.5]]}, {"site": "O18", "mean": -3.26, "tensor": [[-7.21, -0.05, -0.19], [-0.08, -1.32, 0.06], [-0.31, -0.01, -1.25]]}, {"site": "O19", "mean": -3.18, "tensor": [[-5.61, -0.06, -0.11], [0.05, -1.49, -0.27], [-0.16, -0.27, -2.44]]}, {"site": "O20", "mean": -2.91, "tensor": [[-1.02, 0.18, -0.06], [-0.06, -5.67, 1.95], [0.04, 2.18, -2.04]]}, {"site": "O21", "mean": -2.93, "tensor": [[-1.18, 0.04, 0.1], [-0.02, -1.59, -1.49], [-0.06, -1.84, -6.02]]}, {"site": "O22", "mean": -3.2, "tensor": [[-5.7, 0, 0.01], [0.02, -2.46, 0.29], [0, 0.17, -1.43]]}, {"site": "O23", "mean": -3.19, "tensor": [[-5.6, 0.03, 0.03], [0, -1.52, -0.31], [-0.01, -0.26, -2.44]]}, {"site": "O24", "mean": -3.01, "tensor": [[-1.2, 0.11, -0.07], [-0.06, -6.2, 1.91], [0.01, 1.63, -1.63]]}, {"site": "O25", "mean": -2.69, "tensor": [[-0.91, -0.02, -0.11], [0.04, -1.8, -1.36], [0.12, -1.59, -5.36]]}, {"site": "O26", "mean": -2.89, "tensor": [[-0.95, 0.14, -0.04], [0.17, -5.86, 1.89], [-0.05, 1.59, -1.86]]}, {"site": "O27", "mean": -3.13, "tensor": [[-1.26, 0.04, 0.05], [0.01, -1.79, -1.91], [0.04, -2.06, -6.36]]}, {"site": "O28", "mean": -3.11, "tensor": [[-5.38, 0.07, -0.06], [0.13, -2.46, 0.32], [0.05, 0.34, -1.48]]}, {"site": "O29", "mean": -2.26, "tensor": [[-1.49, 0.95, 0], [1.32, -4.4, 0.41], [-0.18, 0.83, -0.89]]}, {"site": "O30", "mean": -2.94, "tensor": [[-1.01, -0.05, -0.21], [0.04, -2.04, -2.14], [0.06, -1.97, -5.78]]}, {"site": "O31", "mean": -2.85, "tensor": [[-0.95, -0.11, 0.04], [-0.14, -5.74, 1.73], [0.06, 1.58, -1.85]]}, {"site": "O32", "mean": -3.06, "tensor": [[-1.11, -0.17, -0.42], [-0.18, -2.01, -1.76], [-0.48, -1.85, -6.07]]}, {"site": "O33", "mean": -2.85, "tensor": [[-0.96, -0.03, 0.06], [-0.17, -5.74, 1.73], [0.07, 1.58, -1.85]]}], "infrared_active_frequencies_cm-1": [51, 60, 61, 66, 67, 75, 79, 83, 85, 87, 95, 101, 111, 115, 117, 118, 120, 123, 124, 128, 132, 138, 141, 156, 157, 159, 163, 166, 168, 182, 188, 192, 192, 194, 198, 198, 201, 213, 215, 216, 218, 222, 224, 229, 232, 233, 239, 242, 245, 246, 247, 253, 254, 257, 257, 259, 261, 262, 263, 267, 269, 271, 272, 273, 274, 275, 275, 281, 284, 286, 287, 291, 293, 299, 299, 305, 311, 316, 321, 323, 329, 330, 338, 349, 368, 368, 373, 377, 384, 391, 398, 418, 425, 440, 444, 448, 448, 453, 458, 461, 461, 465, 467, 468, 470, 474, 475, 559, 575, 589, 591, 595, 599, 599, 603, 607, 649, 658, 675, 699, 716, 737, 741, 821, 841, 858, 900, 915, 948, 982, 988, 991, 991, 998, 1008], "permittivity_that_each_adds": [3.62, 0.03, 0.02, 0.24, 0.07, 0.03, 1.35, 0.43, 0.01, 0.02, 0.03, 0.71, 0.01, 0.15, 0.07, 0.05, 0.76, 0.21, 0.34, 0.04, 3.57, 0.0, 1.59, 0.83, 0.12, 2.91, 0.0, 0.33, 0.08, 1.79, 1.55, 0.17, 0.03, 2.18, 0.31, 1.17, 0.08, 1.47, 0.61, 0.32, 0.13, 0.46, 0.3, 0.16, 1.63, 0.92, 0.88, 0.15, 0.37, 0.76, 0.04, 0.16, 0.02, 0.02, 0.0, 0.02, 0.01, 0.03, 0.0, 0.05, 0.02, 0.49, 0.15, 0.06, 0.01, 0.05, 0.01, 0.04, 0.1, 0.05, 0.0, 0.01, 0.12, 0.21, 0.07, 0.28, 0.0, 0.0, 0.02, 0.01, 0.0, 0.02, 0.0, 0.0, 0.0, 0.01, 0.01, 0.01, 0.0, 0.0, 0.02, 0.0, 0.0, 0.01, 0.0, 0.01, 0.01, 0.02, 0.03, 0.05, 0.22, 0.06, 0.45, 1.27, 0.01, 0.1, 0.23, 0.28, 0.0, 0.0, 0.0, 0.21, 0.0, 0.0, 0.0, 0.0, 0.11, 0.0, 0.41, 0.0, 0.57, 0.68, 0.02, 0.11, 0.04, 0.01, 0.0, 0.01, 0.0, 0.0, 0.0, 0.0, 0.0, 0.0, 0.0], "other_optical_frequencies_cm-1": [], "highest_polar_longitudinal_frequency_cm-1": 1009}, "ground_state": {"method": "r²SCAN", "program": "dft", "energy_above_hull_meV_per_atom": 0, "magnetic_order": "none"}, "notes_on_the_results": {"notes": ["The k-mesh may be coarse for the vibrations. It wasn't refined further, since a small error in their forces would change the static permittivity by under 4%.", "Of the 40.1 that the ions add to the mean permittivity, 3.62 comes from the vibration at 51 cm⁻¹ (kinetic energy 67% Nb and 28% O) and 3.57 from that at 132 cm⁻¹ (46% O, 41% Nb and 13% Mo). The polar vibrations' mean frequency, weighted by what each adds and taken over inverse squares, is 119 cm⁻¹.", "The lowest optical vibration's kinetic energy is 67% Nb and 28% O, and the highest one's 93% O."]}, "run_times": {"this_property": ["r²SCAN DFPT Γ-point phonons, permittivity and Born charges with their ground state (46 atoms, 28 k-points, further k-points of its own for the field's response): 17 min on 16 vCPUs (Intel Xeon)."]}}